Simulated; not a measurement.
{"formula": "Zr3Zn4Se", "space_group": "I4/mcm", "property": "relaxed structure and formation energy", "method": {"name": "r²SCAN", "program": "dft", "known_error": "On alloys and other crystals with few anions or none in our tests, it missed measured formation enthalpies by 0.05 eV per atom and volumes by 1.5% on average. Its competing phases and elements may have used any of our builds. Put on one zero, their energies agreed within 0.13 meV per atom in nine of ten, but about one magnetic run in fifty ended in another state."}, "notes": ["A learned potential took the relaxation's first steps, and DFT finished it. No distortion of lower symmetry was looked for, except any that an order of spins or orbitals brings, so the crystal may be unstable against one.", "The hull is built from a list of measured and predicted phases of these elements, in the same method. Most of those were relaxed by a learned potential and then loosely by DFT, which in a few left the potential's cell as it was.", "In our tests the cohesive energies of 22 transition metals missed by 0.4 eV per atom on average, and a compound carries its elements' errors in proportion.", "The states at the Fermi level are averaged over about 0.1 eV.", "A label such as Zr1 counts that element's sites, in the structure's order.", "Our list of phases has no other structure of this formula, so none was compared."], "values": {"formation_energy_eV_per_atom": -0.601, "energy_above_hull_meV_per_atom": 69, "cohesive_energy_eV_per_atom": 3.79, "band_gap_eV": 0.0, "states_at_fermi_level_per_eV_per_atom": 0.62, "unenhanced_sommerfeld_coefficient_mJ_per_K2_per_mol_of_atoms": 1.47, "density_g_per_cm3": 7.26, "volume_Å3_per_atom": 17.56, "magnetic_order": "none", "dimensions_of_bonding": 3, "is_polar": false, "nearest_neighbours_Å": {"Zn–Zn": 2.46, "Zr–Se": 2.58}, "neighbours": {"Zr1": "2 Se at 2.58 Å (180° apart), 8 Zn at 2.90 Å and 8 Zr at 3.79 Å", "Zr2": "2 Se at 2.78 Å, 8 Zn (2 at 2.85, 4 at 2.98 and 2 at 3.19 Å) and 5 Zr (1 at 3.30 and 4 at 3.79 Å)", "Zn": "3 Zn (2 at 2.46 and 1 at 2.52 Å) and 6 Zr at 2.85 to 3.19 Å [1 more Zn at 3.02 Å]", "Se": "6 Zr (2 at 2.58 and 4 at 2.78 Å) [SeZr₆ octahedron]"}, "lowest_mixture_of_other_formulas": [{"formula": "ZrZn2", "space_group": "Fd-3m", "share_of_atoms": 0.75, "formation_energy_eV_per_atom": -0.374, "structure_is_from": "the Materials Project"}, {"formula": "ZrSe", "space_group": "P-6m2", "share_of_atoms": 0.25, "formation_energy_eV_per_atom": -1.554, "structure_is_from": "the Materials Project"}], "energy_above_that_mixture_meV_per_atom": 69}, "structure": {"cell": {"a": 7.385, "c": 10.302}, "sites": [["Zr", "4a", 0, 0, 0.25], ["Zr", "8h", 0.1579, 0.6579, 0], ["Zn", "16l", 0.1445, 0.6445, 0.3092], ["Se", "4c", 0, 0, 0]], "relaxed_in": "r²SCAN", "before_relaxation": {"source": "a calculated one from the Open Quantum Materials Database", "space_group": "I4/mcm", "cell": {"a": 7.42, "c": 10.361}, "sites": [["Zr", "4a", 0, 0, 0.25], ["Zr", "8h", 0.1572, 0.6572, 0], ["Zn", "16l", 0.1447, 0.6447, 0.3111], ["Se", "4c", 0, 0, 0]]}}, "notes_on_the_results": {"notes": ["The formation energy is relative to ω-Zr (lower in r²SCAN than its usual form), hcp Zn and trigonal Se.", "No lower state came from starting with parallel or opposed spins."]}, "run_times": {"relaxation_and_ground_state": ["The learned potential PET-MAD, first guess at the structure, which DFT may not use (16 atoms): 11 s on 4 vCPUs (Intel Xeon).", "r²SCAN single point, 8 runs (16 atoms): from 10 s (5×5×5 k-mesh, light settings) to 32 s (7×7×7 k-mesh) on 4 vCPUs, summing to 3.0 min.", "r²SCAN single point, 4 runs (spin-polarised, light settings): from 12 s (32 atoms, 64 k-points) to 33 s (16 atoms, 5×5×5 k-mesh) on 16 vCPUs, summing to 85 s.", "r²SCAN relaxation, 2 runs (16 atoms, 5 steps): 6 s (5×5×5 k-mesh) and 17 s (7×7×7 k-mesh) on 16 vCPUs (AMD EPYC).", "r²SCAN single point with band energies (16 atoms, 192 k-points, bands at 94 k-points): 16 s on 16 vCPUs (AMD EPYC).", "Together these used 46 vCPU-minutes."]}}